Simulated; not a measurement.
{"material": "amorphous C₇₈H₁₆Si₆ at 2.163 g/cm³", "nominal_atomic_percent": {"C": 78.0, "H": 16.0, "Si": 6.0}, "how_its_cells_were_made": "Learned potentials (NEPs) cooled 6 melts of about 113 atoms (starting temperature 4000 K) at 35 to 140 K/ps, at the stated density. Of several coolings of each, the amorphous one of lowest energy was annealed by the learned potential PET-MAD. The amorphous ones were 6 from NEP89. VASP, in r²SCAN+rVV10 without spin, then relaxed each glass's atoms at 0 K. Springs hindered gas molecules from forming while it was hot. The density is an input. So fast a quench leaves far more dangling bonds than a real film has, and the composition may really crystallise or unmix.", "cell": "Number 2 of 6. One cell's values scatter about the glass's.", "atoms_in_the_cell": {"C": 88, "H": 18, "Si": 7}, "structure": {"method": "A learned potential's quench, last relaxed in r²SCAN+rVV10 by our DFT code.", "cubic_cell_side_angstrom": 9.92, "positions_angstrom": {"C": [[6.72, 4.59, 0.25], [3.59, 7.08, 0.19], [1.59, 6.46, 7.65], [8.63, 6.89, 3.58], [0.85, 0.56, 3.25], [4.73, 6.4, 5.84], [2.99, 1.83, 8.58], [7.93, 7.34, 1.17], [1.69, 4.09, 8.34], [9.88, 0.55, 9.45], [4.19, 2.82, 5.96], [7.22, 3.71, 7.55], [8.81, 5.1, 2.08], [5.0, 0.41, 8.84], [5.44, 2.91, 3.74], [1.45, 5.01, 7.22], [4.08, 4.58, 9.4], [4.52, 3.45, 4.69], [0.08, 3.22, 5.97], [3.44, 7.34, 1.59], [0.6, 7.22, 8.39], [6.7, 6.6, 1.77], [6.71, 0.22, 7.09], [9.62, 7.98, 3.27], [5.15, 3.25, 2.33], [2.57, 3.04, 7.86], [0.22, 9.79, 0.86], [9.87, 2.24, 7.11], [6.76, 2.17, 5.54], [3.55, 8.66, 1.98], [6.17, 9.61, 8.24], [4.25, 9.61, 1.2], [3.01, 9.48, 5.81], [6.11, 5.31, 1.37], [6.45, 2.01, 4.1], [3.96, 5.25, 2.96], [9.17, 4.59, 3.29], [3.16, 9.27, 3.22], [3.86, 0.66, 3.31], [8.18, 6.38, 2.25], [9.56, 1.9, 9.55], [6.04, 1.24, 6.41], [5.08, 4.72, 2.13], [0.53, 8.52, 7.87], [3.19, 3.47, 6.72], [3.61, 6.11, 6.53], [1.57, 5.77, 4.44], [1.73, 3.49, 0.85], [9.32, 2.66, 8.37], [1.91, 6.68, 3.45], [0.39, 4.56, 6.21], [1.06, 7.92, 3.38], [3.34, 9.52, 7.21], [3.72, 8.23, 9.24], [0.42, 0.84, 1.96], [0.16, 9.88, 8.15], [3.74, 5.78, 9.63], [8.01, 4.28, 9.84], [3.64, 4.49, 4.13], [0.27, 0.87, 7.01], [3.99, 0.91, 7.79], [9.69, 3.29, 3.34], [9.75, 6.51, 9.4], [8.46, 7.13, 9.72], [3.11, 6.39, 2.67], [7.81, 7.82, 8.72], [3.32, 8.3, 7.87], [4.29, 9.42, 9.78], [4.72, 0.81, 2.07], [6.74, 8.63, 9.03], [5.39, 7.71, 5.61], [2.73, 4.81, 6.33], [1.81, 9.54, 5.2], [4.83, 2.2, 1.42], [0.47, 1.29, 4.44], [7.26, 3.27, 6.15], [0.05, 2.63, 4.55], [0.54, 0.33, 5.62], [4.74, 1.66, 6.64], [2.79, 7.02, 7.3], [0.21, 5.27, 0.01], [0.29, 5.71, 5.24], [8.99, 5.63, 4.36], [2.54, 4.88, 4.86], [1.72, 9.26, 3.68], [9.13, 4.45, 0.84], [8.25, 3.68, 8.49], [1.29, 4.36, 9.62]], "H": [[3.33, 1.52, 3.73], [7.72, 3.99, 5.49], [6.12, 7.17, 2.5], [9.64, 9.53, 5.41], [8.16, 7.75, 7.7], [1.94, 4.14, 1.71], [2.13, 1.24, 8.92], [5.54, 8.26, 6.54], [5.2, 5.59, 5.3], [7.81, 7.41, 4.1], [7.21, 1.47, 0.24], [6.37, 7.57, 5.16], [0.85, 8.9, 0.81], [0.18, 6.63, 5.84], [1.0, 8.49, 6.91], [8.14, 5.43, 5.01], [7.71, 9.87, 6.77], [6.33, 8.52, 0.11]], "Si": [[0.04, 2.66, 1.41], [5.86, 1.87, 9.71], [6.35, 0.32, 3.19], [8.58, 9.09, 2.04], [5.76, 3.95, 8.76], [3.37, 2.9, 0.24], [4.47, 9.14, 4.61]]}}, "density": {"method": "It's an input.", "g_per_cm3": 2.16}, "pressure": {"method": "The static pressure at that density, in r²SCAN+rVV10 by our DFT code.", "known_error": "It was within 1.5 GPa of VASP's in 19 films. It depends on the quench, and isn't a prediction of a deposited film's stress.", "gpa": -0.8}, "thermal_conductivity": {"method": "Calculated by the harmonic theory of Allen and Feldman, in r²SCAN+rVV10 without spin, by our plane-wave PAW DFT code. That relaxed the cell's atoms again at its volume, to 0.003 eV/Å, and found its force constants by perturbation theory, at 500 eV and the k-point (¼, ¼, ¼). They were interpolated to 4×4×4 wavevectors. The long-ranged forces of the Born charges are left out in this cell, where the filled and empty levels at that k-point, which may be a defect's, lie within 0.5 eV, and the levels there are smeared by 0.05 eV. A mode's diffusivity sums its couplings to the others by the heat flux, and we gave that sum's delta function a Gaussian's standard deviation of 2.4 meV, which is four spacings of the lower half of the modes. The modes have Bose–Einstein statistics, and the structure is frozen at every temperature. Anharmonicity, the long free paths of sound waves, any electrons' heat and a film's interfaces are left out.", "known_error": "It failed its check, and can read far too low. For 17 films of silicon nitride, silicon and carbon at room temperature, it gave a median 0.7 of the measured value, and 0.4 to 1.0 for eight in ten. It told them apart no better than one constant does. Hydrogenated silicon came out at a third of the measured value, and a bulk diamond-like carbon at under a tenth. Three carbon films read 0.8 to 1.5 at room temperature, and 0.4 to 0.9 at 100 K.", "cautions": ["Some of these results are doubtful; see the notes after them."], "at_300_k_w_per_m_k": 1.26, "along_x_y_and_z_at_300_k_w_per_m_k": [0.758, 1.48, 1.53], "by_temperature_w_per_m_k": {"100 K": 0.377, "150 K": 0.641, "200 K": 0.882, "250 K": 1.09, "300 K": 1.26, "400 K": 1.51, "500 K": 1.68, "600 K": 1.79}, "notes_on_the_results": {"cautions": ["In this cell, halving or doubling the Gaussian changes the value at 100 K by 19%."]}}, "run_times": ["r²SCAN+rVV10 relaxation, perturbation theory and Allen–Feldman sums in our DFT code (113 atoms): 396 s on 16 vCPUs (AMD EPYC)."]}